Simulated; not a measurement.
{"formula": "AgUBr5", "space_group": "C2/c", "property": "orbital make-up of the electronic states", "method": {"name": "r²SCAN+rVV10, with Löwdin's projections of the states", "program": "our DFT code", "known_error": "In our tests on 61 crystals, our DFT code and VASP agreed within 0.05 eV on a centre and 1 point on a share nine times in ten, but another choice of orbitals often changes a share by 10 to 60% of itself, and typically moves a centre by 0.1 eV, or by 0.3 for an early metal's d and 0.7 for a metal's p."}, "notes": ["Our DFT code projects the states on free atoms' orbitals, made orthogonal by Löwdin's method, and our own script averages over energy, so counts and shares are approximate.", "A shell's centre is the mean energy of the middle 80% of its filled states, over all its element's atoms, and its marks are the means around their 10% and 90% points. Its count includes its share of the bonds, so a formally empty shell has one too.", "Energies are from the valence-band top, and states are counted down to −12 eV, or −17 for U 6d and Br 4p. A shell may have gaps between its marks, so its centre is a mean and needn't be a level. Weight in a distant band can pull a mark far out, and the centre too.", "In reality the 5f states of U are much changed by spin–orbit coupling and by correlation, which are left out, so their figures are only a rough guide.", "The shares of the highest filled and the lowest empty state are means over any states that are degenerate with them. Those within 0.3 eV can differ, since a flatter band nearby can outweigh that state.", "The rest of the states lies in shells that aren't named, such as most elements' outer s, or in no orbital, as between the atoms. Most metals' empty p shells aren't projected on, so their neighbours' counts and shares take in part of that weight.", "The d shell of U is wide enough to take in part of the neighbours' states, so its weight in the filled states can be too high.", "These states are calculated without spin–orbit coupling, which would split Br 4p.", "The remaining notes are on the crystal's structure and ground state.", "A partly filled 5f shell has several states in r²SCAN, and a calculation can end in one that is up to 0.1 eV per atom above the lowest, with another gap and another ranking of the magnetic orders.", "The ground state's moments on uranium are the spins alone, without the orbital moments that spin–orbit coupling brings. The real moments on uranium, and their order, may be quite different, or they may vanish.", "r²SCAN puts the filled 5f levels of uranium too high and the empty ones too low, so the real gap may be much wider than r²SCAN's, as it was by 1.5 to 2 eV in our tests of three dioxides.", "With spin–orbit coupling a gap in r²SCAN+rVV10 is usually too narrow, so it needn't be nearer the real one than the gap without.", "r²SCAN+rVV10 can choose the wrong magnetic order, or give one to a crystal that really has none."], "caution": "The crystal's structure or ground state is in some doubt; see the notes after the results.", "structure": {"cell": {"a": 13.28, "b": 6.806, "c": 10.587, "beta": 109.48}, "sites": [["Ag", "4e", 0, 0.3839, 0.25], ["U", "4a", 0, 0, 0], ["Br", "4e", 0, 0.8145, 0.25], ["Br", "8f", 0.12, 0.3311, 0.4912], ["Br", "8f", 0.1828, 0.1789, 0.1477]], "relaxed_in": "r²SCAN+rVV10", "starting_structure": "a calculated one from the Alexandria database"}, "values": {"filled_shells": {"Ag 4d": {"electrons_per_atom": 9.9, "centre_eV": -3.04, "lower_mark_eV": -4.4, "upper_mark_eV": -1.6}, "U 6d": {"electrons_per_atom": 2.2, "centre_eV": null, "lower_mark_eV": null, "upper_mark_eV": -2.0}, "U 5f": {"electrons_per_atom": 2.9, "centre_eV": -0.73, "lower_mark_eV": -2.5, "upper_mark_eV": -0.1}, "Br 4p": {"electrons_per_atom": 5.2, "centre_eV": -2.7, "lower_mark_eV": -4.2, "upper_mark_eV": -1.4}}, "shares_within_0.3_eV_of_the_valence_band_top_percent": {"U 5f": 91, "Br 4p": 8, "Ag 4d": 1, "the rest": 1}, "shares_within_0.3_eV_of_the_conduction_band_bottom_percent": {"U 5f": 84, "Br 4p": 14, "the rest": 2}, "shares_of_the_highest_filled_state_percent": {"U 5f": 85, "Br 4p": 14}, "shares_of_the_lowest_empty_state_percent": {"U 5f": 84, "Br 4p": 14, "Ag 4d": 1, "the rest": 2}, "other_spins_edge_below_the_valence_band_top_eV": 0.73, "other_spins_edge_above_the_conduction_band_bottom_eV": 0.78, "top_and_bottom_have_opposite_spins": false}, "ground_state": {"method": "r²SCAN+rVV10", "program": "our DFT code", "energy_above_hull_meV_per_atom": 52, "magnetic_order": "ferromagnetic", "kind_of_order_is_decided_in_this_method": false}, "notes_on_the_results": {"notes": ["Part of U 6d lies far down, among the s bands, which pull its lower mark down to −14.9 eV, and can pull its centre too, which comes out at −4.92 eV, so neither is given as a value.", "The remaining notes are on the crystal's structure and ground state.", "The crystal's relaxation moved far from the starting structure.", "The magnetic order is undecided, since the lowest states are too close to rank with confidence."]}, "run_times": {"this_property": ["Our DFT code, r²SCAN+rVV10 single point with density of states (14 atoms, 75 k-points, 600-point k-mesh for the density of states, spin-polarised): 3.9 min on 16 vCPUs (Intel Xeon)."]}}